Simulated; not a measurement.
{"formula": "Cs2SnF6", "space_group": "P-3m1", "property": "band gap", "method": {"name": "HSE06, without phonons or spin–orbit coupling, but for the values that name the coupling", "program": "dft"}, "notes": ["The change that spin–orbit coupling makes to the gap is from HSE06 made self-consistent with it."], "caution": "The crystal's structure or ground state is in some doubt; see the notes after the results.", "structure": {"cell": {"a": 6.328, "c": 4.998}, "sites": [["Cs", "2d", "1/3", "2/3", 0.3019], ["Sn", "1a", 0, 0, 0], ["F", "6i", 0.1504, 0.8496, 0.7809]], "relaxed_in": "r²SCAN", "starting_structure": "a calculated one from the Materials Project"}, "values": {"band_gap_eV": 8.05, "gap_type": "direct", "valence_top_at": "Γ", "conduction_bottom_at": "Γ", "least_direct_gap_eV": 8.05, "band_gap_with_spin_orbit_eV": 8.0, "least_direct_gap_with_spin_orbit_eV": 8.0}, "ground_state": {"method": "r²SCAN", "program": "dft", "energy_above_hull_meV_per_atom": 0, "band_gap_eV": 6.65, "band_gap_with_spin_orbit_eV": 6.63, "magnetic_order": "none"}, "notes_on_the_results": {"notes": ["The remaining notes are on the crystal's structure and ground state.", "Learned potentials relaxed some other structures of this formula and put them higher, and DFT didn't calculate them, so one may still be lower."], "on_the_method": {"known_error": "In our tests on 19 halides to which it gave over 6 eV, HSE06 was 2 eV narrower than the measured gap on average."}}, "run_times": {"this_property": ["HSE06 single point with band energies (9 atoms, 36 k-points, bands at 3 k-points): 9 s on 16 vCPUs (AMD EPYC).", "HSE06 single point (9 atoms, 36 k-points): 14 s on 16 vCPUs (AMD EPYC 7R43).", "HSE06+SOC single point (9 atoms, 36 k-points): 37 s on 16 vCPUs (Intel Xeon).", "Together these used 16 vCPU-minutes."]}}